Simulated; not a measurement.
{"formula": "CdZn4Te5", "space_group": "P3m1", "property": "infrared spectrum", "method": {"name": "r²SCAN+rVV10, from the harmonic vibrations at Γ and the Born charges, with the response to a field in r²SCAN", "program": "dft", "known_error": "In our tests of r²SCAN on 200 measured infrared and Raman lines of 41 crystals, half of the frequencies were within 1.6% and nine in ten within 7%, soft ones worst, but no intensity was compared with a measurement."}, "notes": ["By symmetry, the optical modes are 19A1 + 19E, seen in both Raman and infrared spectra.", "Only a few kinds of bond are examined in naming a mode's motion, so it may also stretch others.", "The lines are at their harmonic, transverse frequencies. Stability away from Γ wasn't calculated. Intensities are areas, averaged over directions and for a mole of the formula as it's written. A relative one has the largest as 100. Brackets give the direction of the field that is absorbed. Only the main shares of the kinetic energy are given.", "The values leave out spin–orbit coupling.", "The remaining notes are on the crystal's structure and ground state.", "The gap in r²SCAN+rVV10 is typically 20 to 30% too narrow, by our tests.", "With spin–orbit coupling a gap in r²SCAN+rVV10 is usually too narrow, so it needn't be nearer the real one than the gap without."], "caution": "Some of these results are doubtful; see the notes after them.", "structure": {"cell": {"a": 4.34, "c": 35.983}, "sites": [["Cd", "1a", 0, 0, 0], ["Cd", "1a", 0, 0, 0.2073], ["Zn", "1a", 0, 0, 0.4069], ["Zn", "1a", 0, 0, 0.602], ["Zn", "1a", 0, 0, 0.7971], ["Zn", "1b", "1/3", "2/3", 0.1017], ["Zn", "1b", "1/3", "2/3", 0.3093], ["Zn", "1b", "1/3", "2/3", 0.5044], ["Zn", "1b", "1/3", "2/3", 0.6995], ["Zn", "1b", "1/3", "2/3", 0.8944], ["Te", "1a", 0, 0, 0.0779], ["Te", "1a", 0, 0, 0.2852], ["Te", "1a", 0, 0, 0.4802], ["Te", "1a", 0, 0, 0.6754], ["Te", "1a", 0, 0, 0.8705], ["Te", "1b", "1/3", "2/3", 0.1748], ["Te", "1b", "1/3", "2/3", 0.3827], ["Te", "1b", "1/3", "2/3", 0.5778], ["Te", "1b", "1/3", "2/3", 0.7729], ["Te", "1b", "1/3", "2/3", 0.9675]], "relaxed_in": "r²SCAN+rVV10", "starting_structure": "a calculated one from the Alexandria database"}, "values": {"infrared_active_lines": 38, "strongest_line_cm-1": 175, "its_intensity_km_per_mol": 589, "total_intensity_km_per_mol": 1288, "highest_polar_longitudinal_frequency_cm-1": 205, "lines": [{"frequency_cm-1": 15, "symmetry": "E (⊥ c)", "relative_intensity": 0, "raman_active": true, "kinetic_energy": "Te 62%, Zn 25%"}, {"frequency_cm-1": 15, "symmetry": "E (⊥ c)", "relative_intensity": 0, "raman_active": true, "kinetic_energy": "Te 61%, Zn 23%, Cd 15%"}, {"frequency_cm-1": 25, "symmetry": "E (⊥ c)", "relative_intensity": 0, "raman_active": true, "kinetic_energy": "Te 57%, Cd 27%, Zn 16%"}, {"frequency_cm-1": 28, "symmetry": "E (⊥ c)", "relative_intensity": 0, "raman_active": true, "kinetic_energy": "Te 63%, Zn 30%"}, {"frequency_cm-1": 31, "symmetry": "E (⊥ c)", "relative_intensity": 0, "raman_active": true, "kinetic_energy": "Te 56%, Cd 22%, Zn 21%"}, {"frequency_cm-1": 34, "symmetry": "E (⊥ c)", "relative_intensity": 0, "raman_active": true, "kinetic_energy": "Te 63%, Zn 33%"}, {"frequency_cm-1": 38, "symmetry": "E (⊥ c)", "relative_intensity": 0, "raman_active": true, "kinetic_energy": "Te 63%, Zn 36%"}, {"frequency_cm-1": 38, "symmetry": "A1 (∥ c)", "relative_intensity": 0, "raman_active": true, "kinetic_energy": "Te 62%, Zn 24%"}, {"frequency_cm-1": 38, "symmetry": "A1 (∥ c)", "relative_intensity": 0, "raman_active": true, "kinetic_energy": "Te 64%, Zn 27%"}, {"frequency_cm-1": 40, "symmetry": "E (⊥ c)", "relative_intensity": 0, "raman_active": true, "kinetic_energy": "Te 63%, Zn 37%"}, {"frequency_cm-1": 41, "symmetry": "E (⊥ c)", "relative_intensity": 0, "raman_active": true, "kinetic_energy": "Te 62%, Zn 38%"}, {"frequency_cm-1": 73, "symmetry": "A1 (∥ c)", "relative_intensity": 0, "raman_active": true, "kinetic_energy": "Te 60%, Cd 21%, Zn 19%"}, {"frequency_cm-1": 75, "symmetry": "A1 (∥ c)", "relative_intensity": 0, "raman_active": true, "kinetic_energy": "Te 67%, Zn 32%"}, {"frequency_cm-1": 103, "symmetry": "A1 (∥ c)", "relative_intensity": 0, "raman_active": true, "kinetic_energy": "Te 63%, Zn 23%"}, {"frequency_cm-1": 105, "symmetry": "A1 (∥ c)", "relative_intensity": 0, "raman_active": true, "kinetic_energy": "Te 68%, Zn 29%"}, {"frequency_cm-1": 125, "symmetry": "A1 (∥ c)", "relative_intensity": 0, "raman_active": true, "kinetic_energy": "Te 64%, Zn 21%"}, {"frequency_cm-1": 126, "symmetry": "A1 (∥ c)", "relative_intensity": 0, "raman_active": true, "kinetic_energy": "Te 70%, Zn 26%"}, {"frequency_cm-1": 135, "symmetry": "A1 (∥ c)", "relative_intensity": 0, "raman_active": true, "kinetic_energy": "Te 73%, Zn 22%"}, {"frequency_cm-1": 153, "symmetry": "E (⊥ c)", "relative_intensity": 0, "raman_active": true, "kinetic_energy": "Te 50%, Cd 50%", "motion": "stretches Cd–Te"}, {"frequency_cm-1": 153, "symmetry": "E (⊥ c)", "relative_intensity": 16, "raman_active": true, "kinetic_energy": "Te 50%, Cd 50%", "motion": "stretches Cd–Te"}, {"frequency_cm-1": 161, "symmetry": "A1 (∥ c)", "relative_intensity": 17, "raman_active": true, "kinetic_energy": "Te 46%, Cd 46%", "motion": "stretches Cd–Te"}, {"frequency_cm-1": 169, "symmetry": "E (⊥ c)", "relative_intensity": 0, "raman_active": true, "kinetic_energy": "Zn 62%, Te 38%", "motion": "stretches Zn–Te"}, {"frequency_cm-1": 170, "symmetry": "E (⊥ c)", "relative_intensity": 0, "raman_active": true, "kinetic_energy": "Zn 63%, Te 37%", "motion": "stretches Zn–Te"}, {"frequency_cm-1": 170, "symmetry": "A1 (∥ c)", "relative_intensity": 0, "raman_active": true, "kinetic_energy": "Te 46%, Cd 45%", "motion": "stretches Cd–Te"}, {"frequency_cm-1": 170, "symmetry": "E (⊥ c)", "relative_intensity": 0, "raman_active": true, "kinetic_energy": "Zn 64%, Te 36%", "motion": "stretches Zn–Te"}, {"frequency_cm-1": 171, "symmetry": "E (⊥ c)", "relative_intensity": 0, "raman_active": true, "kinetic_energy": "Zn 64%, Te 36%", "motion": "stretches Zn–Te"}, {"frequency_cm-1": 172, "symmetry": "E (⊥ c)", "relative_intensity": 6, "raman_active": true, "kinetic_energy": "Zn 64%, Te 35%", "motion": "stretches Zn–Te"}, {"frequency_cm-1": 173, "symmetry": "E (⊥ c)", "relative_intensity": 16, "raman_active": true, "kinetic_energy": "Zn 65%, Te 35%", "motion": "stretches Zn–Te"}, {"frequency_cm-1": 174, "symmetry": "E (⊥ c)", "relative_intensity": 1, "raman_active": true, "kinetic_energy": "Zn 66%, Te 34%", "motion": "stretches Zn–Te"}, {"frequency_cm-1": 175, "symmetry": "E (⊥ c)", "relative_intensity": 100, "raman_active": true, "kinetic_energy": "Zn 66%, Te 34%", "motion": "stretches Zn–Te"}, {"frequency_cm-1": 179, "symmetry": "A1 (∥ c)", "relative_intensity": 56, "raman_active": true, "kinetic_energy": "Zn 69%, Te 31%", "motion": "stretches Zn–Te"}, {"frequency_cm-1": 183, "symmetry": "A1 (∥ c)", "relative_intensity": 4, "raman_active": true, "kinetic_energy": "Zn 73%, Te 27%", "motion": "stretches Zn–Te"}, {"frequency_cm-1": 187, "symmetry": "A1 (∥ c)", "relative_intensity": 0, "raman_active": true, "kinetic_energy": "Zn 68%, Te 30%", "motion": "stretches Zn–Te"}, {"frequency_cm-1": 192, "symmetry": "A1 (∥ c)", "relative_intensity": 0, "raman_active": true, "kinetic_energy": "Zn 68%, Te 32%", "motion": "stretches Zn–Te"}, {"frequency_cm-1": 197, "symmetry": "A1 (∥ c)", "relative_intensity": 0, "raman_active": true, "kinetic_energy": "Zn 65%, Te 33%", "motion": "stretches Zn–Te"}, {"frequency_cm-1": 199, "symmetry": "A1 (∥ c)", "relative_intensity": 0, "raman_active": true, "kinetic_energy": "Zn 64%, Te 34%", "motion": "stretches Zn–Te"}, {"frequency_cm-1": 202, "symmetry": "A1 (∥ c)", "relative_intensity": 0, "raman_active": true, "kinetic_energy": "Zn 63%, Te 34%", "motion": "stretches Zn–Te"}, {"frequency_cm-1": 203, "symmetry": "A1 (∥ c)", "relative_intensity": 0, "raman_active": true, "kinetic_energy": "Zn 66%, Te 34%", "motion": "stretches Zn–Te"}]}, "measured": ["Measured on Cd0.2Zn0.8Te (alloy, F-43m): zone-centre LO phonon 154 cm⁻¹ (single crystal, 293 K, gap mode of Cd, not main mode, IR reflectivity).", "Measured on Cd0.2Zn0.8Te (alloy, F-43m): zone-centre LO phonon 201 cm⁻¹ (single crystal, 293 K, main mode of mixed crystal, IR reflectivity)."], "ground_state": {"method": "r²SCAN+rVV10", "program": "dft", "energy_above_hull_meV_per_atom": 18, "magnetic_order": "none"}, "notes_on_the_results": {"notes": ["The Born charges, as means over directions and each element's atoms, are 2.05 for Cd, 2.00 for Zn and −2.01 for Te.", "The lowest vibration at Γ, at 15 cm⁻¹, is too near zero to tell whether the crystal would distort.", "The remaining notes are on the crystal's structure and ground state.", "The ground state's band edges weren't searched for again with spin–orbit coupling, so its gap with that may be too wide."]}, "run_times": {"this_property": ["r²SCAN+rVV10 finite-difference Γ-point phonons with their ground state (20 atoms, 49 k-points): 7.7 min on 16 vCPUs (AMD EPYC).", "r²SCAN DFPT permittivity and Born charges with their ground state (20 atoms, 49 k-points, 242-point k-mesh for the density and further k-points of its own for the field's response): 10 s on one H100 GPU.", "Together these used 2.0 vCPU-hours and 10 s of an H100."]}}